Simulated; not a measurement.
{"material": "rutile TiO₂ with 2 La for Ti and 2 Cl for O in 8 formula units, in the lowest arrangement found, stress-free", "wanted": "its permittivity, soft modes and gap, as a capacitor's dielectric", "series": ["rutile TiO₂ with 2 La for Ti in 8 formula units, made neutral, in the lowest arrangement found, stress-free: what makes it neutral changes", "rutile TiO₂ with 2 M for Ti and 2 Cl for O in 8 formula units, in the lowest arrangement found, stress-free: M changes", "rutile TiO₂ with n times 1 La for Ti and 1 Cl for O, in the lowest arrangement found, stress-free: the share changes"], "method": "Plane-wave PAW DFT in VASP 6.6.1 (a patched build, r10 and r13), at 0 K and without spin, in a neutral periodic cell, Ti₆La₂O₁₄Cl₂. It has a cutoff of 600 eV, mostly the GW potentials, a correction for Pulay stress, and 16 k-points, moved a quarter of a step off Γ. The learned potential PET-MAD relaxed all 96 distinct arrangements of the added and missing atoms. It then searched for distortions from 222 shaken starts, and PBEsol relaxed its lowest 3 minima and went on from the lowest. The arrangements had two searches, of which the second and longer favoured symmetric ones, and replaced the first only if PBEsol put it 3 meV per formula unit lower. Each functional relaxed the atoms and the lattice itself, and went on downhill wherever a vibration at Γ was unstable, alone or with a strain, whose stiffness was taken from the learned potential. So only distortions with this cell's period were tried. PBEsol had put another form of the rutile cell, with 5.3% less volume, within 2 meV per formula unit of its own, so r²SCAN+rVV10 and the LDA then relaxed it too. Since the functionals then had different forms of the rutile cell, PBEsol relaxed another functional's form too. That gave no minimum of this phase over 0.5 meV per formula unit below the one that each functional already had, which may be such a form itself. Each functional's values are for the lowest minimum of this phase that it reached, to within 0.5 meV per formula unit, and any force constants that it takes from PBEsol are for PBEsol's own relaxation of that form or of its start. Force constants are by central differences: along all 69 directions in PBEsol, and along the soft and polar ones (12 in r²SCAN+rVV10 and 20 in the LDA) in the others, with PBEsol's between the rest. Optical permittivities and Born charges are by perturbation theory, which VASP doesn't have for meta-GGAs. So each permittivity that is labelled r²SCAN+rVV10 has that functional's structure and forces, but PBEsol's optical part and Born charges on that structure. For fields of 1 MV/cm, the atoms are relaxed at fixed strain under the field's forces on their zero-field Born charges, with the symmetry that the field leaves. Gaps are on a finer mesh through Γ. A hybrid's is for the r²SCAN+rVV10 structure, as PBEsol's gap there plus the hybrid's change from it on a coarse mesh. The dielectric-dependent hybrid is PBE0 with its share of exact exchange set to 1 over PBEsol's mean optical permittivity there.", "definitions": "Permittivities are relative and at fixed strain, for one domain with classical ions at 0 K, and have no part from moving walls, hopping defects or carriers. a, b and c are the conventional axes of the ideal rutile structure, as this cell deforms them. Where it shears them, values along a, b and c are along the three perpendicular directions that lie nearest to them. A mean is a third of the trace. A numerical range is for every force constant being 0.1 eV/Å² stiffer or softer, and a permittivity is given as over a value where a direction that carries a dipole is too flat to resolve. The permittivity between two fields is the change in electric displacement over the change in field, each applied to the relaxed cell. An axis's soft mode is the lowest transverse vibration that gives at least a tenth of the ions' permittivity along it, or else the one that gives most. Where several give about a tenth, a slight change in the forces can change which that is. A negative frequency is an imaginary one. A polar distortion is one that allows a polarisation which the ions on their ideal sites wouldn't, and may be only a dopant's off-centring. Shifts are from the nearest ideal sites, less the anions' mean shift. Their polarisation has no part from the electrons, and includes that of the atoms that move around a dopant or vacancy, which isn't ferroelectricity. Space groups hold within 0.012 Å, and coordinations are Hoppe's effective ones. A cell's framework is the bonds of the cations on Ti's sites, up to 1.3 times each one's mean length. The cell counts as its phase while it keeps most of the ideal framework's bonds, gains few others, and keeps roughly its shape, so it may be tilted, distorted, or rebuilt around a dopant.", "known_errors": ["Against measurements, where the first method is judged by marks that were set beforehand. In these checks alone, a cell with any polar distortion counts as having a 1/ε of 0, since none of the measured crystals is ferroelectric.", "1/ε of rutile, anatase, SnO₂ and GeO₂ at room temperature, in r²SCAN+rVV10, PBEsol and the LDA: 7 values are off by a mean 27%, 31% and 21%, or with signs −23%, −31% and −19% (mark 20%). That misses.", "1/ε of rutile, titanates and BaZrO₃ under 50 K, in r²SCAN+rVV10, PBEsol and the LDA: 6 values are off by a mean 32%, 49% and 31%, or with signs −27%, −49% and −2.7% (mark 20%). That misses.", "1/ε between undoped oxides or their axes, in r²SCAN+rVV10, PBEsol and the LDA: 20 changes are off by 23%, 24% and 26% of their mean size (mark 50%); the sign is right in 20, 20 and 20 of 20 (mark 80%). That passes. Scored again afterwards, with each polar cell's own permittivity: 20 changes are off by 24%, 26% and 26% of their mean size; the sign is right in 20, 19 and 20 of 20.", "1/ε with doping or alloying, in rutile, perovskites and MgO, where Al in rutile has only a sign, in r²SCAN+rVV10, PBEsol and the LDA: 7 changes are off by 132%, 122% and 136% of their mean size (mark 50%); the sign is right in 8, 5 and 7 of 10 (mark 80%). That misses. Scored again afterwards, with each polar cell's own permittivity: 7 changes are off by 62%, 72% and 63% of their mean size; the sign is right in 8, 6 and 7 of 10.", "SrTiO₃'s permittivity between ±1 MV/cm at room temperature, from a fit that is probably extrapolated, and which of two directions in rutile a field lowers more, in r²SCAN+rVV10, PBEsol and the LDA: 1 value is off by 39%, 54% and 17%, or with signs 39%, 54% and 17% (mark 30%); the sign is right in 1, 1 and 1 of 1 (mark 100%). That misses.", "Undoped oxides' soft modes at room temperature, in r²SCAN+rVV10, PBEsol and the LDA: 11 values are off by a mean 17%, 27% and 15%, or with signs −14%, −27% and −9% (mark 15%). That misses.", "Undoped oxides' lattice constants at room temperature, in r²SCAN+rVV10, PBEsol and the LDA: 12 values are off by a mean 0.2%, 0.3% and 1.2%, or with signs −0.2%, −0.3% and −1.2% (mark 0.5%). That passes.", "Undoped oxides' optical permittivity, which for the first method is PBEsol's on its structure, in r²SCAN+rVV10, PBEsol and the LDA: 7 values are off by a mean 15%, 16% and 15%, or with signs 15%, 16% and 15% (mark 10%). That misses.", "Undoped oxides' gaps, mostly optical ones, in HSE06, the dielectric-dependent hybrid, r²SCAN+rVV10, PBEsol and the LDA: 18 values are off by a mean 8%, 6%, 29%, 42% and 40%, or with signs −2.6%, 3.0%, −29%, −42% and −40% (mark 10%); 11 changes are off by 38%, 20%, 38%, 48% and 43% of their mean size (mark 50%); the sign is right in 10, 11, 10, 9 and 10 of 11 (mark 80%). That passes.", "Undoped rutile TiO₂ is much too soft here. Its permittivity in r²SCAN+rVV10 is about 270 along a and 440 along c, against a measured 90 and 167 at room temperature, and 115 and 251 at 4 K (Samara and Peercy). So it probably turns polar too readily with strain or dopants. In PBEsol even the stress-free crystal distorts, by its vibration at (½, ½, ¼), which the real one doesn't.", "A ferroelectric cell's permittivity is that of one frozen domain. So a dopant or strain that makes it more polar can lower it here, and yet raise it at room temperature, by bringing the Curie point nearer. No such permittivity has a check against measurements.", "A finer k-mesh moved a soft mode's force constant by up to 0.1 eV/Å² in rutile, anatase and SrTiO₃, which is about 3% of a permittivity of 100, and 30% of one of 1,000. Equivalent axes can differ by as much. Four cases were repeated whole on finer meshes, which moved their gaps by under 1%.", "In the first 63 repeats in Quantum ESPRESSO, with other potentials, PBEsol's 1/ε differed by a median 3%. Soft crystals differed more: KTaO₃'s permittivity was about 330 here and 2,500 there, and BaO's 109 and 75.", "A doped cell is one arrangement, and not an average over them. So the arrangement, and the cell's shape, can decide the sign of a change, and of a trend with the share.", "The learned potential slightly favours polar forms. Of the first 135 cells that were searched again from another seed, two ended lower, by 1 and 4 meV per formula unit. "], "doubts": ["Some of these results are doubtful; see the notes after them."], "static_permittivity_along_a_b_c": {"r²SCAN+rVV10": [41.0, 41.0, 29.7], "PBEsol": [29.7, 29.6, 23.7], "LDA": [52.0, 55.2, 115]}, "mean_static_permittivity": {"r²SCAN+rVV10": 37.2, "PBEsol": 27.7, "LDA": 74.0}, "principal_static_permittivities": {"r²SCAN+rVV10": [19.6, 29.7, 62.5], "PBEsol": [11.8, 23.9, 47.4], "LDA": [23.6, 57.1, 141]}, "optical_permittivity_along_a_b_c": {"PBEsol on the r²SCAN+rVV10 structure": [5.53, 5.53, 5.89], "PBEsol": [5.15, 5.14, 5.58], "LDA": [5.77, 5.75, 6.13]}, "along each form's most polarisable axis (b in r²SCAN+rVV10; a in PBEsol; c in the LDA)": {"static_permittivity's_numerical_range": {"r²SCAN+rVV10": [39.9, 42.4], "PBEsol": [29.2, 30.3], "LDA": [72.1, "no upper bound"]}, "permittivity_between_fields_of_±1_MV_per_cm": {"r²SCAN+rVV10": 40.7, "PBEsol": 29.5, "LDA": 66.7}, "polarisation_gained_in_each_field_uC_per_cm2": {"r²SCAN+rVV10": [3.51, 3.53], "PBEsol": [2.52, 2.53], "LDA": [4.35, 7.29]}, "energy_stored_in_each_field_J_per_cm3": {"r²SCAN+rVV10": [1.74, 1.75], "PBEsol": [1.25, 1.26], "LDA": [1.88, 1.88]}}, "soft_mode_along_a_b_c_per_cm": {"r²SCAN+rVV10": [109, 109, 98], "PBEsol": [122, 122, 139], "LDA": [28, 28, 28]}, "its_share_of_the_ions'_permittivity": {"r²SCAN+rVV10": [0.22, 0.22, 0.13], "PBEsol": [0.15, 0.16, 0.11], "LDA": [0.21, 0.27, 0.72]}, "the_cell's_lowest_and_highest_optical_vibration_per_cm": {"PBEsol": [48, 800]}, "gap_eV": {"r²SCAN+rVV10": 2.65, "PBEsol": 2.67, "LDA": 2.15, "HSE06": 3.96, "dielectric-dependent hybrid": 3.99}, "dielectric-dependent_hybrid's_share_of_exact_exchange": 0.177, "space_group": {"r²SCAN+rVV10": "Cm, with a polar distortion", "PBEsol": "P1, with a polar distortion", "LDA": "P1, with a polar distortion"}, "a_b_c_A": {"r²SCAN+rVV10": [4.984, 4.984, 3.228], "PBEsol": [5.201, 5.217, 3.165], "LDA": [4.953, 4.903, 3.161]}, "angles_deg": {"r²SCAN+rVV10": [93.7, 93.7, 80.4], "PBEsol": [86.0, 86.1, 75.0], "LDA": [93.1, 93.4, 81.1]}, "volume_per_formula_unit_A3": {"r²SCAN+rVV10": 39.4, "PBEsol": 41.33, "LDA": 37.81}, "mean_polar_shift_of_Ti_along_a_b_c_A": {"r²SCAN+rVV10": [-0.022, -0.022, 0.037], "PBEsol": [0.075, 0.068, -0.102], "LDA": [-0.004, -0.004, 0.006]}, "polarisation_of_the_ions'_shifts_by_formal_charges_uC_per_cm2": {"r²SCAN+rVV10": 6.4, "PBEsol": 18.1, "LDA": 1.2}, "saddles_that_it_left": {"PBEsol": ["Cm, with a vibration of 32i per cm, for a gain of 0.48 meV per formula unit"]}, "what_explains_them_in_r²SCAN+rVV10": {"by_element": {"Ti": {"mean_bond_A": 1.899, "shortest_bond_A": 1.784, "coordination": 4.6, "largest_shift_A": 0.8, "mean_PBEsol_born_charge_along_a_b_c_e": [5.16, 5.16, 5.54]}, "La": {"mean_bond_A": 2.414, "shortest_bond_A": 2.338, "coordination": 5.7, "largest_shift_A": 0.5, "mean_PBEsol_born_charge_along_a_b_c_e": [4.58, 4.58, 5.51]}, "O": {"largest_shift_A": 0.63, "mean_PBEsol_born_charge_along_a_b_c_e": [-2.69, -2.69, -2.91]}, "Cl": {"largest_shift_A": 0.39, "mean_PBEsol_born_charge_along_a_b_c_e": [-1.22, -1.22, -1.78]}}, "framework's_bonds": {"ideal": 48, "lost": 5, "new": 2}, "valence_edge": {"over_the_mean_potential_at_the_oxygen_cores_eV": 122.24, "elements'_shares": {"O": 0.96}}, "conduction_edge": {"over_the_mean_potential_at_the_oxygen_cores_eV": 124.9, "elements'_shares": {"Ti": 0.94, "O": 0.05}}}, "changes": {"from": "rutile TiO₂, stress-free", "1000 over the mean static permittivity": {"r²SCAN+rVV10": 23.8, "PBEsol": 34.0, "LDA": 9.4, "methods_agree_on_the_sign": "yes"}, "the permittivity between fields of ±1 MV/cm along the most polarisable axis": {"r²SCAN+rVV10": -263.3, "PBEsol": -385.5, "LDA": -205.3, "methods_agree_on_the_sign": "yes"}, "the gap, in eV": {"r²SCAN+rVV10": 0.44, "PBEsol": 0.8, "LDA": 0.31, "HSE06": 0.56, "dielectric-dependent hybrid": 0.99, "methods_agree_on_the_sign": "yes"}}, "r²SCAN+rVV10_structure": {"cell_A": [[5.378, 5.378, -0.308], [4.551, -4.551, 0.0], [-4.768, -0.216, -6.296]], "fractional_positions": {"Ti": "0.2697 0.8372 0.6743; 0.1193 0.6224 0.2449; 0.9933 0.4087 0.8174; 0.1463 0.2400 0.4800; 0.5969 0.1171 0.2342; 0.0926 0.0128 0.0257", "La": "0.7193 0.7674 0.5348; 0.5410 0.4812 0.9624", "O": "0.2844 0.1473 0.6960; 0.2844 0.5487 0.6960; 0.0294 0.7298 0.4596; 0.3755 0.7454 0.4908; 0.1181 0.3150 0.2503; 0.1181 0.9353 0.2503; 0.2283 0.5220 0.0440; 0.9670 0.1052 0.8125; 0.9670 0.7073 0.8125; 0.9223 0.2525 0.5050; 0.6400 0.4041 0.2512; 0.3355 0.0110 0.0219; 0.6400 0.8472 0.2512; 0.8764 0.4993 0.9987", "Cl": "0.5571 0.2724 0.5449; 0.6783 0.9706 0.9413"}}, "notes_on_the_results": {"doubts": ["The rutile cell ends in another form in PBEsol than in r²SCAN+rVV10 and the LDA, so their values are for different structures, in which some distances differ by about 1.7 Å or more, even at one volume.", "From some starts the learned potential relaxed the rutile cell into another structure, which it put about 17 meV per formula unit lower, so that cell is probably only metastable.", "The rutile cell is partly rebuilt, since in r²SCAN+rVV10, PBEsol and the LDA its framework has 2 bonds that the ideal phase lacks.", "The functionals end in different forms of the rutile cell, whose framework's bonds number 45 in r²SCAN+rVV10, 43 in PBEsol and 46 in the LDA.", "In the LDA a vibration that carries a dipole is so soft that the static permittivity along each form's most polarisable axis (b in r²SCAN+rVV10; a in PBEsol; c in the LDA) is uncertain by more than 20%.", "The functionals differ more than twofold on the static permittivity along each form's most polarisable axis (b in r²SCAN+rVV10; a in PBEsol; c in the LDA).", "The functionals differ more than twofold on the polarisation of its ions' shifts, so their static permittivities are for different states.", "In the LDA a field of 1 MV/cm seems to switch the cell to another polarisation or form, which may even lie slightly lower, so the permittivity between the fields includes that jump, and may not be reversible.", "In r²SCAN+rVV10 and the LDA the cell is polar, so its permittivity may be a frozen ferroelectric's, and far from that at room temperature."]}, "run_times": ["a search with the learned potential PET-MAD, 3 runs (24 atoms): 220 to 266 s each on 16 vCPUs (AMD EPYC).", "a search with the learned potential PET-MAD, 3 runs (24 atoms): 289 to 388 s each on 32 vCPUs (AMD EPYC, Intel Xeon).", "PBEsol relaxation in VASP, 16 runs (24 atoms): 114 to 1,268 s each on 16 vCPUs (AMD EPYC, Intel Xeon).", "PBEsol forces on displaced atoms in VASP, 43 runs (24 atoms): 808 to 1,748 s each on 16 vCPUs (AMD EPYC, Intel Xeon).", "r²SCAN+rVV10 relaxation in VASP, 10 runs (24 atoms): 440 to 1,791 s each on 16 vCPUs (AMD EPYC, Intel Xeon).", "PBEsol permittivity and Born charges by perturbation theory in VASP, 4 runs (24 atoms): 1,060 to 1,913 s each on 16 vCPUs (AMD EPYC, Intel Xeon).", "r²SCAN+rVV10 forces on displaced atoms in VASP, 18 runs (24 atoms): 878 to 1,678 s each on 16 vCPUs (AMD EPYC, Intel Xeon).", "LDA relaxation in VASP, 5 runs (24 atoms): 144 to 1,233 s each on 16 vCPUs (AMD EPYC, Intel Xeon).", "LDA forces on displaced atoms in VASP, 10 runs (24 atoms): 308 to 1,336 s each on 16 vCPUs (AMD EPYC, Intel Xeon).", "r²SCAN+rVV10 relaxation under constant forces in VASP, 2 runs (24 atoms): 1,574 to 2,237 s each on 16 vCPUs (AMD EPYC, Intel Xeon).", "r²SCAN+rVV10 levels on a fine mesh in VASP (24 atoms): 763 s on 16 vCPUs (AMD EPYC).", "PBEsol relaxation under constant forces in VASP, 2 runs (24 atoms): 316 to 453 s each on 16 vCPUs (AMD EPYC).", "PBEsol levels on a fine mesh in VASP, 5 runs (24 atoms): 256 to 455 s each on 16 vCPUs (AMD EPYC, Intel Xeon).", "LDA permittivity and Born charges by perturbation theory in VASP (24 atoms): 1,593 s on 16 vCPUs (Intel Xeon).", "LDA relaxation under constant forces in VASP, 2 runs (24 atoms): 763 to 887 s each on 16 vCPUs (AMD EPYC).", "LDA levels on a fine mesh in VASP (24 atoms): 256 s on 16 vCPUs (AMD EPYC).", "HSE06 single point in VASP, 4 runs (24 atoms): 529 to 837 s each on 32 vCPUs (AMD EPYC, Intel Xeon).", "dielectric-dependent hybrid single point in VASP (24 atoms): 738 s on 32 vCPUs (Intel Xeon).", "a relaxation with the learned potential PET-MAD, 2 runs (24 atoms): 40 to 60 s each on 8 vCPUs (AMD EPYC)."]}